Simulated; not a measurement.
{"formula": "CaCuF4", "space_group": "I4/mcm", "property": "vacancy", "of": {"defect": "Cu vacancy", "charge": 0}, "method": {"name": "r²SCAN supercell, relaxed in a fixed cell", "program": "dft", "known_error": "In 25 pure metals the vacancy's energy was 0.3 eV from the measured one on average and up to 1.1 eV off, and five vacancies other than O's in compounds with a gap were 0.2 to 1.1 eV too low; no alloy or metallic compound was checked, and of magnetic compounds only two oxides, whose O vacancies were 0.3 and 0.9 eV too high."}, "notes": ["It is in an antiferromagnetic supercell of 96 atoms that repeats every 10.8 Å.", "In the compound the chemical potential of Cu is at most its element's, and wherever it is lower, the vacancy costs less by as much.", "Only the neutral defect was calculated, though in a crystal with a gap a charged one may cost less.", "The remaining notes are on the crystal's structure and ground state.", "r²SCAN can choose the wrong magnetic order, or give one to a crystal that really has none."], "caution": "Some of these results are doubtful; see the notes after them.", "values": {"formation_energy_with_its_atom_put_in_its_element_eV": 5.49, "the_same_with_no_atom_moved_eV": 7.09, "element_as": "fcc Cu (space group Fm-3m)", "change_of_net_moment_muB": null}, "structure": {"cell": {"a": 5.388, "c": 10.293}, "sites": [["Ca", "4a", 0, 0, 0.25], ["Cu", "4d", 0, 0.5, 0], ["F", "16l", 0.1787, 0.6787, 0.1278]], "relaxed_in": "r²SCAN", "starting_structure": "a measured one from the Crystallography Open Database"}, "ground_state": {"method": "r²SCAN", "program": "dft", "energy_above_hull_meV_per_atom": 0, "magnetic_order": "antiferromagnetic"}, "notes_on_the_results": {"notes": ["Relaxing moves the nearest atoms: 4 F by 0.25 Å outwards. The distances that shorten by 0.4 Å or more, to under 3.6 Å, are 4 Cu–F from 2.78 to 2.28 Å.", "It has a net moment of 0.32 μB. This cell's electrons don't divide between the spins in whole numbers, as a lone defect's would, so its moment is unsure. The crystal's gap in r²SCAN is 2.34 eV, and the vacancy leaves 2.0 empty states in it, about 1.5 eV above the valence band, and 2.0 holes in the valence band or near it. Further empty levels lie down to about 0.2 eV under the conduction band. Electrons or holes crowd the band of so small a cell, and an estimate of that, 0.41 eV, has been taken off the energy. Even so, the vacancy's energy can lie 0.5 eV from a lone one's.", "Many real oxides, nitrides and halides trap a hole on one or two anions beside a cation's vacancy, and a functional without exact exchange tends to spread it. So such a vacancy's empty levels may lie much deeper in the gap, and nothing here shows that it is a shallow acceptor.", "A learned potential (PET-OMat) gave DFT its first guess, and found no other low minimum by pushing the atoms around this vacancy. From the undistorted crystal, DFT reached the same energy. Three further starting structures for DFT had a new bond between two of the vacancy's anions. Those gave no clearly lower form. Also relaxed: the same site from a starting structure with bonded anions, 0.25 eV higher, but 0.16 eV lower without our estimates for crowded bands (its largest move is F's 0.63 Å and its shortest new contact is Cu–F at 1.97 Å); the same site from a starting structure with bonded anions, 0.26 eV higher, but 0.11 eV lower without our estimates for crowded bands (its largest move is Cu's 0.57 Å and its shortest new contact is Cu–F at 1.98 Å).", "The remaining notes are on the crystal's structure and ground state.", "Without a U, the gap in r²SCAN of a compound with moments on an open d shell can be several times too narrow."]}, "run_times": {"this_property": ["The learned potential PET-OMat, relaxations of a supercell with a vacancy (95 atoms, 1 defect position): 76 s on 16 vCPUs (AMD EPYC).", "r²SCAN relaxation in a fixed cell, 6 runs (9 k-points, spin-polarised): from 65 s (96 atoms, 4 steps) to 6.3 min (95 atoms, 13 steps) on 16 vCPUs (Intel Xeon), summing to 19 min.", "r²SCAN single point, 9 runs (95 atoms, spin-polarised): from 40 s (9 k-points) to 2.3 min (16 k-points) on 16 vCPUs, summing to 12 min.", "r²SCAN single point, 2 runs (24 atoms, spin-polarised): 23 s (36 k-points) and 31 s (64 k-points) on 4 vCPUs (Intel Xeon).", "Together these used 8.6 vCPU-hours.", "Its runs, timed or not, include those on the perfect crystal, but not any shared ones behind its element's energy."]}}